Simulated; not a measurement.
{"formula": "CaZrBi2", "space_group": "R-3m", "property": "relaxed structure and formation energy", "method": {"name": "r²SCAN+rVV10", "program": "our DFT code"}, "notes": ["A learned potential took the relaxation's first steps, and DFT finished it. No distortion of lower symmetry was looked for, except any that an order of spins or orbitals brings, so the crystal may be unstable against one.", "The values with spin–orbit coupling rest on a further run, with no atom moved. All the others leave it out. In our tests on six compounds, our DFT code and VASP differed by 0.01 eV per atom on average in the coupling's effect on the formation energy.", "The hull is built from a list of measured and predicted phases of these elements, in the same method. Most of those were relaxed by a learned potential and then loosely by DFT, which in a few left the potential's cell as it was.", "In our tests the cohesive energies of 22 transition metals missed by 0.4 eV per atom on average, and a compound carries its elements' errors in proportion.", "Without spin–orbit coupling, which lowers free atoms of Tl, Pb, Bi and Po, the cohesive energy is too high.", "The states at the Fermi level are averaged over about 0.1 eV.", "Our list of phases has no other structure of this formula, so none was compared."], "structure": {"cell": {"a": 4.288, "c": 22.284}, "sites": [["Ca", "3a", 0, 0, 0], ["Zr", "3b", 0, 0, 0.5], ["Bi", "6c", 0, 0, 0.2434]], "relaxed_in": "r²SCAN+rVV10", "before_relaxation": {"source": "a calculated one from the Alexandria database", "space_group": "R-3m", "cell": {"a": 4.31, "c": 22.634}, "sites": [["Ca", "3a", 0, 0, 0], ["Zr", "3b", 0, 0, 0.5], ["Bi", "6c", 0, 0, 0.2431]]}}, "values": {"formation_energy_eV_per_atom": -0.737, "energy_above_hull_meV_per_atom": 0, "cohesive_energy_eV_per_atom": 4.06, "band_gap_eV": 0.0, "states_at_fermi_level_per_eV_per_atom": 0.21, "unenhanced_sommerfeld_coefficient_mJ_per_K2_per_mol_of_atoms": 0.51, "density_g_per_cm3": 7.71, "volume_Å3_per_atom": 29.56, "magnetic_order": "none", "formation_energy_with_spin_orbit_eV_per_atom": -0.725, "band_gap_with_spin_orbit_eV": 0.0, "states_at_fermi_level_with_spin_orbit_per_eV_per_atom": 0.25, "dimensions_of_bonding": 3, "is_polar": false, "nearest_neighbours_Å": {"Zr–Bi": 3.01, "Ca–Bi": 3.18}, "neighbours": {"Ca": "6 Bi at 3.18 Å [octahedron, angles 85 to 95°]", "Zr": "6 Bi at 3.01 Å [octahedron]", "Bi": "3 Zr at 3.01 Å and 3 Ca at 3.18 Å"}, "lowest_mixture_of_other_formulas": [{"formula": "Ca11Bi10", "space_group": "I4/mmm", "share_of_atoms": 0.477, "formation_energy_eV_per_atom": -0.98, "structure_is_from": "the Materials Project"}, {"formula": "ZrBi", "space_group": "Cmcm", "share_of_atoms": 0.455, "formation_energy_eV_per_atom": -0.51, "structure_is_from": "the Materials Project"}, {"formula": "ZrBi2", "space_group": "Pnnm", "share_of_atoms": 0.068, "formation_energy_eV_per_atom": -0.387, "structure_is_from": "the Materials Project"}], "energy_above_that_mixture_meV_per_atom": -11}, "notes_on_the_results": {"notes": ["The formation energy is relative to fcc Ca, ω-Zr (lower in r²SCAN+rVV10 than its usual form) and rhombohedral Bi.", "The relaxed crystal is itself among the listed phases, one built by analogy with a form of CaZrSb₂.", "No moments survive from a start with parallel spins.", "Its electrons could fill whole bands, but these overlap the next by at least 0.89 eV."], "on_the_method": {"known_error": "On compounds with a large volume per atom in our tests, it missed measured formation enthalpies by 0.06 eV per atom and volumes by 1.7% on average. Its competing phases and elements may have used any of our builds. Put on one zero, their energies agreed within 0.13 meV per atom in nine of ten, but about one magnetic run in fifty ended in another state."}}, "run_times": {"relaxation_and_ground_state": ["The learned potential PET-MAD, first guess at the structure, which DFT may not use (4 atoms): 14 s on 4 vCPUs (Intel Xeon).", "Our DFT code, r²SCAN+rVV10 single point, 3 runs (4 atoms): from 6 s (81 k-points, spin-polarised) to 8 s (256 k-points, spin-polarised, light settings) on 4 vCPUs (AMD EPYC), summing to 20 s.", "Our DFT code, r²SCAN+rVV10 relaxation (4 atoms, 392 k-points, 5 steps): 13 s on 4 vCPUs (AMD EPYC).", "Our DFT code, r²SCAN+rVV10 relaxation (4 atoms, 2,048 k-points, 3 steps): 10 s on 16 vCPUs (AMD EPYC).", "Our DFT code, r²SCAN+rVV10 single point with band energies (4 atoms, 400 k-points, bands at 229 k-points): 13 s on 4 vCPUs (AMD EPYC).", "Our DFT code, r²SCAN+rVV10 single point with density of states (4 atoms, 1,323 k-points): 10 s on 16 vCPUs (AMD EPYC).", "Our DFT code, r²SCAN+rVV10+SOC single point with density of states (4 atoms, 1,323 k-points): 20 s on 16 vCPUs (AMD EPYC).", "Together these used 15 vCPU-minutes."]}}